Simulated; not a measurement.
{"property": "core-level binding energies and their shifts (XPS)", "surface": "fluorinated monoclinic HfO₂(-111), with 18.3 F per nm²", "species": "ZnEt2 (diethylzinc), adsorbed whole. 1 of its H is bonded to 1 Hf of the surface. Within the slab 1 Hf–F bond opened.", "structure_from": "r²SCAN+rVV10 in our DFT code relaxed it, after a search with a learned potential. It's the lowest structure found in which the adsorbate stays whole, and its reactions, which may lead lower, weren't searched for. In that functional it lies at -0.66 eV from the clean slab and the free adsorbate.", "series": ["Core levels after adsorption of ZnEt2 on fluorinated crystalline oxides, changing the oxide", "Core levels after adsorption of ZnEt2 on monoclinic HfO₂(-111), changing how the surface is ended"], "slab": "The slab was cut from the bulk crystal, with 3 trilayers, of which the lowest is held. Some of the top layer's O were each exchanged for two F, at places that were sought with the learned potential PET-MAD and ranked in r²SCAN+rVV10. That layer is an oxyfluoride, with about a quarter of the F below the surface. Its back has the same ending, which is held too. Here its cell has 48 F, 36 Hf, 48 O, Zn, 4 C and 10 H in all, on 1.31 nm², which makes 0.76 of the added species per nm². The clean face is metastable, as a rearranged form of a slab of 132 atoms lies about 2.0 eV lower in r²SCAN+rVV10.", "definition": "A binding energy is the energy that takes one electron out of that atom's core shell, with the other electrons relaxed and the nuclei held, as in the main line of an X-ray photoelectron spectrum (XPS). It counts from the clean face's vacuum level, with the substrate's own lines held where they are on the clean face, as spectra are aligned in practice. A measured spectrum counts from the sample's Fermi level, and so lies several eV lower, so it's the distances between the lines here, the substrate's included, that compare with one. A shift is this line less the other, so that a positive one is a higher binding energy. Its initial-state part is the change in the depth of the shell's Kohn–Sham level without a hole, and its final-state part is the rest, which is negative where the hole is better screened. Satellites, multiplets and vibrations are left out.", "method": "Plane-wave PAW DFT in VASP 6.6.1, in r²SCAN, HSE06 and PBEsol, all on that one structure, with a cutoff of 450 eV, real-space projectors, Gaussian smearing of 0.05 eV, the Γ point, and the Coulomb kernel cut off across the vacuum. The PAW files are F, Hf_sv_GW, O, Zn, C and H. Each energy is the difference of two self-consistent total energies, with and without the hole (ΔSCF). The hole is spherical and has no spin, and the rest of the core is frozen. The runs have no spin. The electron leaves the slab. Our own classical correction turns the thin slab, with a hole in every cell, into a thick solid with one hole. It treats the hole as a charge in a layered dielectric (after Komsa and Pasquarello, Phys. Rev. Lett. 110, 095505, 2013), whose permittivity is the slab's own answer to a field in r²SCAN. With a hole the bands' fillings are held, with few or no empty bands, so VASP's warnings of too few bands and of their order are expected. The energy is minimised until a step gains under 3 meV, or for at most 16 steps (twice, if those still gain over 30), in PBEsol from the ground state's orbitals, and then in each other functional from the last one's. That aims at the state which grows out of the ground state, though where the hole pulls an empty level down, electrons can drift into it. Charges are Bader's, from critic2, and count the hole's own. They're only a rough guide to a shift, since a hole makes its atom's basin swell, and the border between two atoms of one element moves easily. So a species' gain of Bader electrons overstates what the hole draws from the slab, most of all where its atom is bonded to the surface. A bond here is a distance within about 0.4 Å of the sum of two covalent radii.", "scale": "The calculation gives only differences, so each functional is made to match one measured line of each element, which no shift depends on: Zn 2p3/2 at 1021.8 eV from the Fermi level in zinc (as given by the X-Ray Data Booklet), with HSE06 made to match r²SCAN on ZnMe2 gas instead; C 1s at 290.84 eV in CH4 gas (as given by Wang and Chong, 2025); Hf 4f7/2 at 14.2 eV from the Fermi level in hafnium (as given by the X-Ray Data Booklet), with HSE06 made to match r²SCAN on HfCl4 gas instead; F 1s at 694.31 eV in HF gas (as given by Beach, 1985); O 1s at 539.9 eV in H2O gas (as given by Ozaki et al., 2016). ", "known_errors": "Our lab check was on OH, water and small molecules on oxides, half of them on TiO₂. r²SCAN missed 14 measured shifts between two lines of one element in one sample by 0.30 eV on average, or 11% of their mean size (HSE06 by 0.31 eV and PBEsol by 0.29 eV), and by 1.1 at most, and had the right sign in 14 of the 14 of 0.2 eV or more. It missed 4 distances between lines of unlike elements by 0.34 eV on average, or 0.16% (HSE06 by 0.26 eV and PBEsol by 0.53 eV), and by 0.5 at most. That met our own marks. It had no case like this one, with such a species on this sort of substrate, so these values' errors may be larger. A transition metal's own line in a compound is less sure: r²SCAN missed 6 measured shifts of Ti, Cr, Fe and Co between gases by 0.45 eV on average, or 18% (HSE06 by 0.30 eV). The scale of Zn and Hf is set in a metallic crystal, and carries over to other materials less well. On such scales r²SCAN's binding energies of gases were off from measurements by -0.1 to +0.1 eV for Sn, -1.2 to -0.3 eV for Ti, -1.1 to -0.3 eV for Cr, +0.3 to +0.4 eV for Fe and +0.2 to +0.9 eV for Co (at most 0.3%), and no other element was tested. A distance between such a line and another element's has that error too, and shifts between like compounds should be surer. On the molecules by which we chose the PAW files, r²SCAN's shifts differed on average from those of all-electron PySCF, whose whole core relaxes, by 0.14 eV for Zn (6%; 3 molecules; 0.29 eV in the final-state part alone), 0.05 eV for C (1%; 10 molecules; 0.03 eV in the final-state part alone), 0.04 eV for Hf (2%; 3 molecules; 0.25 eV in the final-state part alone), 0.03 eV for F (3%; 8 molecules; 0.01 eV in the final-state part alone) and 0.03 eV for O (2%; 8 molecules; 0.05 eV in the final-state part alone). In tests on a few insulators and semiconductors, a line moved by 0.03 eV on average and 0.16 at most with the holes twice as far apart, at the same coverage (21 holes, in PBEsol); by 0.03 eV on average and 0.10 at most with a thicker slab (9 holes, in PBEsol); by 0.01 eV on average and 0.08 at most with a finer k-mesh (15 holes, in PBEsol); by 0.03 eV on average and 0.13 at most with a cutoff of 600 eV and exact projectors (9 holes, in r²SCAN). Between our thin slabs of one compound, the distance of the substrate's own lines from each other varies by up to about 0.4 eV (0.7 in SrTiO₃). No shift of a surface species from a free molecule was checked against measurements, and such a one also has the error of the face's vacuum level. The lines are for this coverage, and include the field of the species in the other cells. In three PBEsol tests outside metals, a quarter of the coverage moved a line by 0.14 to 0.37 eV, or 14 to 27% of the species' change to the vacuum level. A line also depends on its structure: bonds 0.02 Å shorter moved one molecule's Hf 4f by 0.22 eV.", "substrate": {"about": "Its own lines are of a hole on one atom near the clean slab's middle, which is only 5 Å under its outermost atoms, moved by their initial-state shifts to the mean of that element's atoms there.", "binding_energy_eV": {"Hf 4f7/2": {"r²SCAN": 23.8, "HSE06": 23.9, "PBEsol": 23.3}, "O 1s": {"r²SCAN": 537.84, "HSE06": 537.95, "PBEsol": 537.83}}, "standard_deviation_of_those_atoms'_levels_in_r²SCAN_eV": {"Hf": 0.08, "O": 0.21}, "electronic_permittivity_in_the_slab's_middle_in_r²SCAN": 4.4, "change_of_the_vacuum_level_from_the_clean_face's_in_r²SCAN_eV": -0.32}, "lines": [{"line": "Zn 2p3/2", "atom": "Zn1", "which_is": "Zn in ZnEt2, bonded to 2 C", "atoms_like_it_with_itself": 1, "bond_lengths_ang": {"C": [1.92, 1.96]}, "height_over_the_clean_face's_outermost_heavy_atom_ang": 1.6, "binding_energy_eV": {"r²SCAN": 1028.12, "HSE06": 1028.11, "PBEsol": 1028.01}, "shifts": [{"from": "free ZnEt2's Zn bonded to 2 C", "eV": {"r²SCAN": -0.3, "HSE06": -0.3, "PBEsol": -0.35}, "initial-state_part_in_r²SCAN_eV": 0.69, "final-state_part_in_r²SCAN_eV": -0.99}], "in_r²SCAN": {"bader_charge_without_and_with_the_hole_e": [0.8, 1.35], "species'_gain_of_bader_electrons_with_the_hole": 0.1, "correction_for_the_hole's_images_already_included_eV": 2.87}}, {"line": "C 1s", "atom": "C2", "which_is": "C in ZnEt2, bonded to 2 H, C and Zn", "atoms_like_it_with_itself": 1, "bond_lengths_ang": {"H": [1.09, 1.1], "C": [1.53], "Zn": [1.92]}, "height_over_the_clean_face's_outermost_heavy_atom_ang": 2.6, "binding_energy_eV": {"r²SCAN": 289.06, "HSE06": 289.05, "PBEsol": 289.19}, "shifts": [{"from": "free ZnEt2's C bonded to 2 H, C and Zn", "eV": {"r²SCAN": -0.4, "HSE06": -0.42, "PBEsol": -0.42}, "initial-state_part_in_r²SCAN_eV": 0.52, "final-state_part_in_r²SCAN_eV": -0.92}], "in_r²SCAN": {"bader_charge_without_and_with_the_hole_e": [-0.31, -1.14], "species'_gain_of_bader_electrons_with_the_hole": 0.08, "correction_for_the_hole's_images_already_included_eV": 2.98}}, {"line": "C 1s", "atom": "C3", "which_is": "C in ZnEt2, bonded to 2 H, C and Zn", "atoms_like_it_with_itself": 1, "bond_lengths_ang": {"H": [1.09, 1.11], "C": [1.53], "Zn": [1.96]}, "height_over_the_clean_face's_outermost_heavy_atom_ang": 0.8, "binding_energy_eV": {"r²SCAN": 289.63, "HSE06": 289.68, "PBEsol": 289.72}, "shifts": [{"from": "free ZnEt2's C bonded to 2 H, C and Zn", "eV": {"r²SCAN": 0.18, "HSE06": 0.21, "PBEsol": 0.1}, "initial-state_part_in_r²SCAN_eV": 1.46, "final-state_part_in_r²SCAN_eV": -1.28}], "in_r²SCAN": {"bader_charge_without_and_with_the_hole_e": [-0.26, -1.12], "species'_gain_of_bader_electrons_with_the_hole": 0.13, "correction_for_the_hole's_images_already_included_eV": 2.74}}, {"line": "C 1s", "atom": "C4", "which_is": "C in ZnEt2, bonded to 3 H and C", "atoms_like_it_with_itself": 1, "bond_lengths_ang": {"H": [1.09, 1.09, 1.09], "C": [1.53]}, "height_over_the_clean_face's_outermost_heavy_atom_ang": 1.9, "binding_energy_eV": {"r²SCAN": 289.84, "HSE06": 289.84, "PBEsol": 289.85}, "shifts": [{"from": "free ZnEt2's C bonded to 3 H and C", "eV": {"r²SCAN": -0.53, "HSE06": -0.54, "PBEsol": -0.56}, "initial-state_part_in_r²SCAN_eV": 0.43, "final-state_part_in_r²SCAN_eV": -0.96}], "in_r²SCAN": {"bader_charge_without_and_with_the_hole_e": [0.04, -1.06], "species'_gain_of_bader_electrons_with_the_hole": 0.06, "correction_for_the_hole's_images_already_included_eV": 2.93}}, {"line": "C 1s", "atom": "C5", "which_is": "C in ZnEt2, bonded to 3 H and C", "atoms_like_it_with_itself": 1, "bond_lengths_ang": {"H": [1.09, 1.09, 1.1], "C": [1.53]}, "height_over_the_clean_face's_outermost_heavy_atom_ang": 1.4, "binding_energy_eV": {"r²SCAN": 290.28, "HSE06": 290.29, "PBEsol": 290.24}, "shifts": [{"from": "free ZnEt2's C bonded to 3 H and C", "eV": {"r²SCAN": -0.09, "HSE06": -0.09, "PBEsol": -0.17}, "initial-state_part_in_r²SCAN_eV": 0.98, "final-state_part_in_r²SCAN_eV": -1.07}], "in_r²SCAN": {"bader_charge_without_and_with_the_hole_e": [-0.01, -1.09], "species'_gain_of_bader_electrons_with_the_hole": 0.09, "correction_for_the_hole's_images_already_included_eV": 2.82}}, {"line": "Hf 4f7/2", "atom": "Hf6", "which_is": "surface Hf bonded to 3 O, 4 F and H", "atoms_like_it_with_itself": 1, "bond_lengths_ang": {"O": [1.96, 2.01, 2.25], "F": [2.03, 2.05, 2.12, 2.37], "H": [2.31]}, "height_over_the_clean_face's_outermost_heavy_atom_ang": -2.2, "doubt": "Its energy was slow to settle, probably as electrons drifted into a level that the hole pulls down. So every functional's value may include some or all of that transfer, and a measured line may be split, or lie higher. ", "binding_energy_eV": {"r²SCAN": 24.45, "HSE06": 24.64, "PBEsol": 24.05}, "shifts": [{"from": "the substrate's own line", "eV": {"r²SCAN": 0.65, "HSE06": 0.74, "PBEsol": 0.75}, "initial-state_part_in_r²SCAN_eV": 0.7, "final-state_part_in_r²SCAN_eV": -0.05}], "in_r²SCAN": {"bader_charge_without_and_with_the_hole_e": [2.68, 2.74], "correction_for_the_hole's_images_already_included_eV": 2.53}}, {"line": "F 1s", "atom": "F7", "which_is": "surface F bonded to Hf", "atoms_like_it_with_itself": 1, "bond_lengths_ang": {"Hf": [1.91]}, "height_over_the_clean_face's_outermost_heavy_atom_ang": -0.5, "binding_energy_eV": {"r²SCAN": 691.1, "HSE06": 691.1, "PBEsol": 691.01}, "in_r²SCAN": {"bader_charge_without_and_with_the_hole_e": [-0.68, 0.05], "correction_for_the_hole's_images_already_included_eV": 2.46}}, {"line": "Hf 4f7/2", "atom": "Hf8", "which_is": "surface Hf bonded to 4 F and 4 O", "atoms_like_it_with_itself": 1, "bond_lengths_ang": {"F": [1.89, 2.08, 2.19, 2.24], "O": [2.1, 2.14, 2.27, 2.38]}, "height_over_the_clean_face's_outermost_heavy_atom_ang": -2.2, "doubt": "Its energy was slow to settle, probably as electrons drifted into a level that the hole pulls down. So every functional's value may include some or all of that transfer, and a measured line may be split, or lie higher. ", "binding_energy_eV": {"r²SCAN": 24.77, "HSE06": 24.9, "PBEsol": 24.21}, "shifts": [{"from": "the substrate's own line", "eV": {"r²SCAN": 0.97, "HSE06": 1.0, "PBEsol": 0.92}, "initial-state_part_in_r²SCAN_eV": 0.67, "final-state_part_in_r²SCAN_eV": 0.3}], "in_r²SCAN": {"bader_charge_without_and_with_the_hole_e": [2.73, 2.92], "correction_for_the_hole's_images_already_included_eV": 2.37}}], "agreement_of_the_functionals": {"shifts_whose_sign_they_agree_on": 6, "shifts_whose_sign_they_disagree_on": 0, "other_shifts_within_0.1_eV_of_zero_in_one_or_more": 1, "their_mean_span": "0.07 eV, or 16% of the shifts' mean size"}, "clean_face's_top_atoms'_binding_energies_in_r²SCAN_eV": ["F bonded to Hf, 0.0 Å deep: 690.96", "Hf bonded to 5 F and 3 O, 1.8 Å deep: 24.59", "F bonded to 2 Hf, 0.9 Å deep: 692.22", "F bonded to 3 Hf, 1.4 Å deep: 693.89", "Hf bonded to 5 F and 4 O, 2.1 Å deep: 25.17", "Hf bonded to 3 O and 4 F, 2.2 Å deep: 24.73", "Hf bonded to 3 F and 4 O, 2.7 Å deep: 24.60"], "structure": {"about": "In Å, with z along the outward normal. The atoms with lines are numbered, and the rest of the species and the slab's nearest atoms follow.", "cell_ang": [[11.87, 0.0, 0.0], [-4.945, 11.033, 0.0], [0.0, 0.0, 25.0]], "atoms": ["Zn1 0.00 0.00 0.00", "C2 -1.60 -0.53 0.93", "C3 1.71 0.50 -0.81", "C4 -2.36 -1.71 0.32", "C5 2.38 1.74 -0.23", "Hf6 2.60 0.46 -3.80", "F7 -2.24 4.02 -2.09", "Hf8 0.13 2.79 -3.84", "H -3.22 -1.99 0.93", "H -2.74 -1.46 -0.67", "H -1.74 -2.60 0.21", "H -1.31 -0.77 1.96", "H -2.25 0.35 0.99", "H 2.57 1.62 0.84", "H 3.34 1.97 -0.69", "H 1.74 2.63 -0.33", "H 1.39 0.69 -1.85", "H 2.38 -0.37 -0.79", "F -0.35 1.96 -2.21", "Hf -3.13 4.18 -3.77", "O 2.17 2.35 -3.54", "O 2.53 0.03 -5.76", "F 4.05 0.00 -2.46", "F 1.43 -1.12 -3.19", "F 0.88 4.22 -2.54", "F 4.54 0.94 -4.52", "O 0.49 0.79 -4.52", "F -1.08 4.56 -4.26", "F -2.03 2.21 -4.02", "O -0.26 2.77 -6.07", "F 3.67 -1.63 -4.13", "O 1.37 4.56 -4.84", "F -2.43 8.29 -1.60", "F -1.50 -0.60 -2.73", "F -2.98 1.02 -1.59", "F 4.70 3.00 -2.75", "F -4.33 2.66 -3.06", "F -2.42 -3.61 -2.44", "O -3.55 6.09 -3.49", "F 3.32 4.73 -1.60", "F -0.87 6.76 -2.75", "O -4.09 -1.31 -3.55"]}, "run_times": ["the ground state of a slab in VASP, in PBEsol and then r²SCAN and then HSE06, with its answer to a field (147 atoms): 4,761 s on 16 vCPUs (Intel Xeon).", "a core hole of a slab in VASP, in PBEsol and then r²SCAN and then HSE06, 8 runs (147 atoms): 3,042 to 4,359 s each on 16 vCPUs (AMD EPYC, Intel Xeon)."]}